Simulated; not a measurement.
{"formula": "Sr4N2HI", "space_group": "R-3m", "property": "orbital make-up of the electronic states", "method": {"name": "r²SCAN, with Löwdin's projections of the states", "program": "our DFT code", "known_error": "In our tests on 61 crystals, our DFT code and VASP agreed within 0.05 eV on a centre and 1 point on a share nine times in ten, but another choice of orbitals often changes a share by 10 to 60% of itself, and typically moves a centre by 0.1 eV, or by 0.3 for an early metal's d and 0.7 for a metal's p."}, "notes": ["Our DFT code projects the states on free atoms' orbitals, made orthogonal by Löwdin's method, and our own script averages over energy, so counts and shares are approximate.", "A shell's centre is the mean energy of the middle 80% of its filled states, over all its element's atoms, and its marks are the means around their 10% and 90% points. Its count includes its share of the bonds, so a formally empty shell has one too.", "What a shell has below the lowest energy that is counted, as in the 2s bands of N, O and F, is left out, so its count can be short.", "Energies are from the valence-band top, and states are counted down to −12 eV. A shell may have gaps between its marks, so its centre is a mean and needn't be a level. Weight in a distant band can pull a mark far out, and the centre too.", "The shares of the highest filled and the lowest empty state are means over any states that are degenerate with them. Those within 0.3 eV can differ, since a flatter band nearby can outweigh that state.", "The rest of the states lies in shells that aren't named, such as most elements' outer s, or in no orbital, as between the atoms. Most metals' empty p shells aren't projected on, so their neighbours' counts and shares take in part of that weight.", "The empty d shell of Sr is projected on for the shares, and not for the counts.", "The d shell of Sr is wide enough to take in part of the neighbours' states, so its weight in the filled states can be too high.", "These states are calculated without spin–orbit coupling, which would split I 5p.", "The remaining notes are on the crystal's structure and ground state.", "The gap in r²SCAN is typically 20 to 30% too narrow, by our tests."], "structure": {"cell": {"a": 3.922, "c": 42.112}, "sites": [["Sr", "6c", 0, 0, 0.1051], ["Sr", "6c", 0, 0, 0.3752], ["N", "6c", 0, 0, 0.2598], ["H", "3a", 0, 0, 0], ["I", "3b", 0, 0, 0.5]], "relaxed_in": "r²SCAN", "starting_structure": "a calculated one, made by putting other elements into a structure from the Materials Project or the Crystallography Open Database and relaxing it with the learned potential PET-OMat"}, "values": {"filled_shells": {"N 2p": {"electrons_per_atom": 4.8, "centre_eV": -0.3, "lower_mark_eV": -0.8, "upper_mark_eV": 0.0}, "H 1s": {"electrons_per_atom": 1.6, "centre_eV": -2.97, "lower_mark_eV": -3.5, "upper_mark_eV": -2.0}, "I 5p": {"electrons_per_atom": 5.7, "centre_eV": -3.19, "lower_mark_eV": -4.3, "upper_mark_eV": -1.7}}, "shares_within_0.3_eV_of_the_valence_band_top_percent": {"N 2p": 74, "Sr 4d": 20, "H 1s": 1, "I 5p": 1, "the rest": 5}, "shares_within_0.3_eV_of_the_conduction_band_bottom_percent": {"Sr 4d": 78, "N 2p": 5, "the rest": 16}, "shares_of_the_highest_filled_state_percent": {"N 2p": 83, "Sr 4d": 10, "the rest": 7}, "shares_of_the_lowest_empty_state_percent": {"Sr 4d": 78, "N 2p": 3, "the rest": 20}}, "ground_state": {"method": "r²SCAN", "program": "our DFT code", "energy_above_hull_meV_per_atom": 12, "magnetic_order": "none"}, "run_times": {"this_property": ["Our DFT code, r²SCAN single point with density of states, 2 runs (8 atoms, 8×8×8 k-mesh, 16×16×16 k-mesh for the density of states): 25 s each on 16 vCPUs (Intel Xeon).", "Of these, the runs added for the analysis of the shells (methods run: r²SCAN) used 6.7 vCPU-minutes.", "Of these, the runs added for the analysis of the band edges (methods run: r²SCAN) used 6.7 vCPU-minutes.", "A calculation may also rest on runs that weren't added for it."]}}